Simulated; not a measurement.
{"formula": "Cd2Ti3O8", "space_group": "C2/m", "property": "band gap", "method": {"name": "HSE06, without phonons or spin–orbit coupling, but for the values that name the coupling", "program": "dft"}, "notes": ["HSE06's band edges were sought on its k-mesh, at points where the ground state's bands lie at or near their edges, and where its own levels pointed to a narrower gap. So a place that symmetry doesn't fix is usually taken from those bands, and is only rough.", "Coordinates of k are in the reciprocal axes of the conventional cell."], "values": {"band_gap_eV": 4.12, "gap_type": "indirect", "valence_top_at": "near k = (0.26, 0, 0.22)", "conduction_bottom_at": "zone-boundary point k = (1, 0, 0)", "least_direct_gap_eV": 4.25, "least_direct_gap_at": "near k = (0.49, 0, 0.06)", "band_gap_with_spin_orbit_eV": 4.12}, "structure": {"cell": {"a": 10.965, "b": 6.047, "c": 5.06, "beta": 111.31}, "sites": [["Cd", "4i", 0.279, 0, 0.8384], ["Ti", "2a", 0, 0, 0], ["Ti", "4h", 0, 0.2664, 0.5], ["O", "4i", 0.1001, 0, 0.4085], ["O", "4i", 0.3963, 0, 0.5521], ["O", "8j", 0.1055, 0.2218, 0.8973]], "relaxed_in": "r²SCAN", "starting_structure": "a calculated one from the Alexandria database"}, "ground_state": {"method": "r²SCAN", "program": "dft", "energy_above_hull_meV_per_atom": 12, "band_gap_eV": 2.95, "magnetic_order": "none"}, "notes_on_the_results": {"notes": ["Spin–orbit coupling doesn't change the gap in r²SCAN on this structure, and so is taken not to change HSE06's."], "on_the_method": {"known_error": "In our tests on 35 oxides of early transition metals to which it gave over 4 eV, HSE06's gap was always wider than the measured one, mostly an edge of absorption, by 1.0 eV on average."}}, "run_times": {"this_property": ["HSE06 single point with band energies (13 atoms, 60 k-points, bands at 8 k-points): 13 s on 16 vCPUs (AMD EPYC 9R45).", "r²SCAN+SOC single point with band energies (13 atoms, 60 k-points, with a search for the band edges over many further k-points): 7 s on 16 vCPUs (AMD EPYC).", "Together these used 5.3 vCPU-minutes.", "Of these, the runs added for a study of the band edges with spin–orbit coupling (methods run: r²SCAN+SOC) used 1.9 vCPU-minutes.", "A calculation may also rest on runs that weren't added for it."]}}